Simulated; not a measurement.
{"formula": "BaHf(PO4)2", "space_group": "P-3m1", "property": "point defect", "of": {"defect": "Al on Hf's site"}, "method": {"name": "r²SCAN supercell at one k-point, searched from several starting structures in PBEsol, corrected for its size, and set against HSE06's band edges", "program": "VASP 6.6.1, with our DFT code for the band edges and the permittivity, and pydefect 0.10.1 for the correction", "known_error": "Twenty-four acceptors' levels were 0.26 eV from measured ones on average, and mostly too deep; formation energies were 0.5 eV off for Schottky and Frenkel pairs, nearly all in halides, and a like calculation of neutral oxygen vacancies was 0.8 eV off."}, "notes": ["Charges from +1 to −1 were calculated, in a supercell of 96 atoms whose images lie 10.5 Å apart. There, at one mean-value k-point, away from Γ, VASP relaxed eleven defect structures with PBEsol, and then, with r²SCAN, the best at each charge that the defect held. A relaxation stops, often at its first step in the second functional, once it is predicted to gain under 4 meV more in the first or 8 meV in the second, and that gain is counted. One that runs out of steps may have up to 50 meV left. The size correction (after Kumagai and Oba) uses a static permittivity of 8.9 to 13.9 by axis.", "The band edges are HSE06's, by our DFT code, 6.3 eV apart. Aligned by the mean electrostatic potential, HSE06's valence-band top lies 0.80 eV below r²SCAN's, and its conduction-band bottom 0.38 eV above r²SCAN's, whose gap is 5.08 eV with the supercell's settings. These values leave out spin–orbit coupling, which narrows the ground state's gap by 0.02 eV. Unless it is said below, a deep level stays put while those edges move, so its depth changes by that edge's shift.", "Only the nearest neighbours are listed, so longer bonds may be left out.", "The remaining notes are on the crystal's structure and ground state.", "The gap in r²SCAN is typically 20 to 30% too narrow, by our tests."], "caution": "Some of these results are doubtful; see the notes after them.", "values": {"stable_charges": null, "transition_levels": null}, "structure": {"cell": {"a": 5.263, "c": 7.517}, "sites": [["Ba", "1a", 0, 0, 0], ["Hf", "1b", 0, 0, 0.5], ["P", "2d", "1/3", "2/3", 0.256], ["O", "2d", "1/3", "2/3", 0.0559], ["O", "6i", 0.1752, 0.8248, 0.3292]], "relaxed_in": "r²SCAN", "starting_structure": "a calculated one from the Materials Cloud three-dimensional crystals database, as copied in the data set Massive Atomic Diversity"}, "ground_state": {"method": "r²SCAN", "program": "our DFT code", "energy_above_hull_meV_per_atom": 8, "magnetic_order": "none"}, "notes_on_the_results": {"notes": ["The defect's levels aren't settled, since the perfect crystal itself gains by the distortion that the defect sets off.", "What follows is what came out all the same, and none of it is settled. Started from the distortion around one of the defect's states, the perfect supercell falls by 0.17 eV in PBEsol, and each state's energy may hold a gain of that kind. As the Fermi level rises through the gap, the defect's charge goes from 0 to −1. (0/−1) lies 0.38 eV above the valence-band top and 5.88 eV below the conduction-band bottom. At a charge of 0 the hole has a wide orbital made of the band's own states, so that hole's energy is counted from the valence-band top, and moves with it from r²SCAN to HSE06.", "At a charge of −1, it has 6 O at 1.91 Å, where Hf had 6 O at 2.05 Å. At a charge of 0, with one unpaired electron, it has 6 O at 1.91 Å, where Hf had 6 O at 2.05 Å.", "Formation energy, not settled: 0.15 eV with the Fermi level in mid-gap (2.90 eV at the valence-band top and −2.98 eV at the conduction-band bottom), under the conditions of growth that favour the defect most, with chemical potentials, counted from the elements at 0 K, of −6.89 eV for Al and −9.72 eV for Hf, in equilibrium with O₂ gas at 1000 K and 1 bar, solid AlPO₄ from the Materials Project and solid Ba₂P₂O₇ from the Materials Project. Where the energy is below zero, the defect would form until it had moved the Fermi level.", "At a charge of 0 the defect can capture an electron from the conduction-band bottom, which frees 5.88 eV. Its luminescence isn't settled, since its levels aren't, so these numbers are only for information. The atoms then move, by 1.8 amu^½ Å in mass-weighted distance, and give 0.52 eV to phonons, so the emission peaks at 5.37 eV. Of that relaxation, 0.39 eV is the correction for the cell's size, mostly for the ions' polarisation beyond it. The motion and its forces are only those within the cell. By the forces that set off that motion, the phonons' mean energy is 79 meV, and so the Huang–Rhys factor is 6.5. That makes the band 0.48 eV wide at half its height in the cold, and 0.50 eV at 300 K. The two states' parabolas cross 14.0 eV up, which is the classical barrier to capture without light. Any error in HSE06's gap passes into these energies.", "Not every starting structure settled in the search for a distortion that traps a hole at a charge of −1, so a lower state at a charge of 0 may have been missed.", "These further numbers aren't settled. A state at a charge of +1 isn't counted, since a carrier is too loosely held for this method to be trusted on its energy. If it is counted, then by r²SCAN's own states, at +1, 0 and −1, (+1/0) lies 0.08 eV above the valence-band top. A carrier in a wide orbital is counted from its band edge there, and moves with it from r²SCAN to HSE06. The energy of so spread a hole depends on the cell. At its one k-point, the perfect crystal's highest filled level lies 0.02 eV below the valence-band top. At a charge of 0 the search for a trapped hole found one that is bound by 1.87 eV, but without the hole that structure relaxes in PBEsol to 0.23 eV below the counted one at −1. The distortion that traps the hole costs 1.61 eV, so that its light would peak at 2.78 eV.", "The remaining notes are on the crystal's structure and ground state.", "The crystal lies 8 meV per atom above another structure of this formula, one from the Materials Project in space group C2/m."]}, "run_times": {"this_property": ["Our DFT code, r²SCAN single point (12 atoms, 75 k-points): 4 s on 4 vCPUs (AMD EPYC).", "Our DFT code, HSE06 single point with band energies (12 atoms, 36 k-points, bands at 1 k-point): 23 s on 16 vCPUs (AMD EPYC).", "Our DFT code, r²SCAN single point with band energies (12 atoms, 144 k-points, bands at 4 k-points): 5 s on 4 vCPUs (AMD EPYC).", "Our DFT code, r²SCAN DFPT Γ-point phonons, permittivity and Born charges with their ground state (12 atoms, 75 k-points, further k-points of its own for the field's response): 17 s on 16 vCPUs (AMD EPYC).", "pydefect, finite-size charge corrections, 17 runs: 2 to 4 s each on 4 vCPUs, summing to 47 s.", "Its runs, timed or not, include those on the perfect crystal, and any on an element, but not those behind its hull of competing phases."]}}